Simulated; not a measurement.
{"formula": "Au2BiSb", "space_group": "Pmmn", "property": "orbital make-up of the electronic states", "method": {"name": "r²SCAN+rVV10, with Löwdin's projections of the states", "program": "our DFT code", "known_error": "In our tests on 61 crystals, our DFT code and VASP agreed within 0.05 eV on a centre and 1 point on a share nine times in ten, but another choice of orbitals often changes a share by 10 to 60% of itself, and typically moves a centre by 0.1 eV, or by 0.3 for an early metal's d and 0.7 for a metal's p."}, "notes": ["Our DFT code projects the states on free atoms' orbitals, made orthogonal by Löwdin's method, and our own script averages over energy, so counts and shares are approximate.", "A shell's centre is the mean energy of the middle 80% of its filled states, over all its element's atoms, and its marks are the means around their 10% and 90% points. Its count includes its share of the bonds, so a formally empty shell has one too.", "Energies are from the Fermi level, and states are counted down to −12 eV, or −17 for Bi 6s, Bi 6p, Sb 5s and Sb 5p. A shell may have gaps between its marks, so its centre is a mean and needn't be a level. Weight in a distant band can pull a mark far out, and the centre too.", "Densities of states are of both spins, and are converged to about 5%, except beside narrow peaks and in dips. Those at the Fermi level are averaged over about 0.1 eV, so beside a steep edge they take in its tail.", "The rest of the states lies in shells that aren't named, such as most elements' outer s, or in no orbital, as between the atoms. Most metals' empty p shells aren't projected on, so their neighbours' counts and shares take in part of that weight.", "These states are calculated without spin–orbit coupling, which would split Au 5d, Bi 6p and Sb 5p."], "structure": {"origin_choice": 2, "cell": {"a": 4.481, "b": 5.564, "c": 7.772}, "sites": [["Au", "4e", 0.25, 0.5007, 0.2331], ["Bi", "2a", 0.25, 0.25, 0.5802], ["Sb", "2b", 0.25, 0.75, 0.9095]], "relaxed_in": "r²SCAN+rVV10", "starting_structure": "a calculated one from the Alexandria database"}, "values": {"filled_shells": {"Au 5d": {"electrons_per_atom": 9.6, "centre_eV": -5.1, "lower_mark_eV": -6.5, "upper_mark_eV": -3.5}, "Bi 6s": {"electrons_per_atom": 1.9, "centre_eV": -11.13, "lower_mark_eV": -12.5, "upper_mark_eV": -4.7}, "Bi 6p": {"electrons_per_atom": 3.2, "centre_eV": -3.36, "lower_mark_eV": -6.6, "upper_mark_eV": -0.6}, "Sb 5s": {"electrons_per_atom": 1.9, "centre_eV": -9.44, "lower_mark_eV": -11.2, "upper_mark_eV": -2.8}, "Sb 5p": {"electrons_per_atom": 3.4, "centre_eV": -3.65, "lower_mark_eV": -6.7, "upper_mark_eV": -0.6}}, "states_at_the_fermi_level_per_eV_per_atom": 0.4, "mean_states_per_eV_per_atom_in_ranges_from_the_fermi_level": {"−1.5 to 0 eV": 0.4, "−0.3 to 0 eV": 0.36, "0 to 0.3 eV": 0.41, "0 to 1.5 eV": 0.41}, "shares_at_the_fermi_level_percent": {"Sb 5p": 35, "Bi 6p": 35, "Au 5d": 13, "Sb 5s": 3, "Bi 6s": 2, "the rest": 13}, "states_at_the_fermi_level_per_eV_per_atom_of_its_element": {"Au 5d": 0.11, "Bi 6s": 0.026, "Bi 6p": 0.56, "Sb 5s": 0.041, "Sb 5p": 0.57}}, "ground_state": {"method": "r²SCAN+rVV10", "program": "our DFT code", "energy_above_hull_meV_per_atom": 29, "magnetic_order": "none"}, "notes_on_the_results": {"notes": ["Within 1.5 eV of the Fermi level the density of states, per eV and atom and averaged over about 0.1 eV, is highest (0.47) at +0.40 eV. Within 1.5 eV of the Fermi level it is lowest (0.35) at −0.40 eV."]}, "run_times": {"this_property": ["Our DFT code, r²SCAN+rVV10 single point with density of states (8 atoms, 280 k-points, 1,620-point k-mesh for the density of states): 26 s on 16 vCPUs (AMD EPYC)."]}}